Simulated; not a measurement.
{"formula": "MgCo3Ru3P4", "space_group": "P-6m2", "property": "Mössbauer parameters", "of": {"nucleus": "99Ru"}, "method": {"name": "r²SCAN", "program": "dft", "known_error": "In our tests its isomer shifts missed 11 measured ones by 0.06 mm/s on average, of a range of 1.9."}, "notes": ["The parameters are for atoms at rest. Velocities are for the γ ray of 89.4 keV. The coupling is eQVzz, for the excited level's tabulated quadrupole moment Q of +231 mb (Stone, IAEA, INDC(NDS)-0833, 2021).", "The hyperfine field rests on the calculated magnetic order, leaves out its orbital and dipolar parts, which can be as large, and isn't given as a value. In our tests on two oxides, with parallel spins, it was 0.9 and 2.9 times the measured one.", "The isomer shift is against Ru metal, from the density at the nucleus by a straight line that is fitted to the measured shifts of 11 sites. Four of those are complex ions, which we calculated in salts of our own choice. We haven't compared this nucleus's calculated couplings with measured ones.", "The gradients are those of the magnetic state, whose order, uneven filling of the orbitals or slight distortion can give a site a gradient or an asymmetry that the structure's symmetry forbids.", "The remaining notes are on the crystal's structure and ground state.", "r²SCAN puts the magnetic metals Cr, Fe and Co too low in energy beside many of their compounds, so one that has been made can seem unstable, most of all where that element is among its competing phases.", "r²SCAN can give a metal moments that are too large, or that the real one lacks, and can choose the wrong order."], "structure": {"cell": {"a": 6.953, "c": 3.264}, "sites": [["Mg", "1a", 0, 0, 0], ["Co", "3j", 0.5436, 0.4564, 0], ["Ru", "3k", 0.195, 0.805, 0.5], ["P", "1c", "1/3", "2/3", 0], ["P", "3k", 0.8095, 0.1905, 0.5]], "relaxed_in": "r²SCAN", "starting_structure": "a calculated one from the Open Quantum Materials Database"}, "values": {"sites": {"Ru": {"isomer_shift_mm_per_s": -0.43, "quadrupole_coupling_mm_per_s": 0.55, "Vzz_1e21_V_per_m2": 7.06, "asymmetry": 0.61, "Vzz_axis": "along c", "contact_hyperfine_field_T": null}}}, "ground_state": {"method": "r²SCAN", "program": "dft", "energy_above_hull_meV_per_atom": 19, "magnetic_order": "antiferromagnetic"}, "notes_on_the_results": {"notes": ["At Ru the calculation gives a contact hyperfine field of zero.", "By Löwdin's projections, Ru's d orbitals hold 7.62 electrons, and dxy + dx²−y² − (dxz + dyz)/2 − dz² is +0.02, with z along the axis of Vzz. These counts move charge from anions to cations, so they compare only between sites with like neighbours, and to about 0.03 electron. A positive imbalance makes Vzz more positive, but uneven p orbitals, which aren't counted, often outweigh it."]}, "run_times": {"this_property": ["r²SCAN single point with electric field gradients, 2 runs (22 atoms, spin-polarised): 51 s (392 k-points) and 90 s (810 k-points) on 16 vCPUs (AMD EPYC).", "r²SCAN single point (22 atoms, 392 k-points, spin-polarised): 61 s on 16 vCPUs (AMD EPYC).", "Together these used 54 vCPU-minutes."]}}